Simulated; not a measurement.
{"formula": "InAlMoO6", "space_group": "P4_2nm", "property": "spin–orbit splittings at the band edges", "method": {"name": "r²SCAN with spin–orbit coupling", "program": "dft", "known_error": "In our tests on 11 semiconductors with no atom heavier than tellurium, r²SCAN's split-off energies were typically 5% under the measured ones (in Carrier and Wei, arXiv:cond-mat/0403409), while its gaps are usually too narrow, and its spin splittings have had only one test against measurement (Sakano et al., arXiv:1205.3005)."}, "notes": ["The bands, and so the gap, were made self-consistent with spin–orbit coupling, with no atom moved.", "The remaining notes are on the crystal's structure and ground state.", "The gap in r²SCAN is typically 20 to 30% too narrow, by our tests."], "structure": {"cell": {"a": 4.645, "c": 9.054}, "sites": [["In", "2a", 0, 0, 0], ["Al", "2a", 0, 0, 0.33], ["Mo", "2a", 0, 0, 0.6676], ["O", "4c", 0.1791, 0.1791, 0.4946], ["O", "4c", 0.2074, 0.2074, 0.1806], ["O", "4c", 0.2108, 0.2108, 0.8076]], "relaxed_in": "r²SCAN", "starting_structure": "a calculated one from the Alexandria database"}, "values": {"r²SCAN_gap_without_the_coupling_eV": 1.53, "r²SCAN_gap_with_the_coupling_eV": 1.53, "valence_top_at": "Γ", "conduction_bottom_at": "Γ", "valence_spin_splitting_meV": 0, "valence_spin_splitting_coefficient_α_eV_Å": "under 0.05", "conduction_spin_splitting_meV": 0, "conduction_spin_splitting_coefficient_α_eV_Å": "under 0.05"}, "ground_state": {"method": "r²SCAN", "program": "dft", "energy_above_hull_meV_per_atom": 84, "magnetic_order": "none"}, "notes_on_the_results": {"notes": ["Without the coupling, neither edge is a threefold level that lies clear of the other bands, so no split-off energy is given.", "Spins at the valence edge: the band's two branches lie within 1 meV of each other. Near Γ they have no splitting that is linear in k, or one with a coefficient under 0.05 eV Å.", "Spins at the conduction edge: the band's two branches lie within 1 meV of each other. Near Γ they have no splitting that is linear in k, or one with a coefficient under 0.05 eV Å. The fit gives about 0.020, which is too small to be resolved here."]}, "run_times": {"this_property": ["r²SCAN+SOC single point with band energies (18 atoms, 75 k-points, with a search for the band edges over many further k-points): 28 s on 16 vCPUs (AMD EPYC)."]}}